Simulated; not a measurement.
{"formula": "Mg3Si9B36C", "space_group": "R3m", "property": "phonon spectrum", "method": {"name": "harmonic phonons by finite displacements in r²SCAN", "program": "The DFT code for the forces and phonopy 4.13 for the interpolation, with our own scripts for the force constants and sums", "known_error": "In our tests of r²SCAN on insulators without moments, the highest optical frequency at Γ, without any longitudinal shift, was typically 1.3% from the measured one (91 crystals) and the entropy at 298 K 1.2% (62), with nine in ten within about 6 and 4%, but one soft polar mode was 30% too low."}, "notes": ["The force constants are from frozen waves at 4 distinct wavevectors, on a superlattice that is at least 15 Å across.", "The LO–TO splitting is from Born charges and ε∞ found by perturbation theory with r²SCAN.", "The sums over the modes are given whether or not the crystal survives to each temperature, and leave out anharmonicity and thermal expansion.", "An instability between the calculated wavevectors could be missed, as could a weak one to a uniform strain.", "The Debye temperature is that of a Debye spectrum with the same mean frequency, and can lie far from the usual one, which rests on the sound waves.", "The dispersion's lines are in the reciprocal axes of the conventional cell, and run from Γ up to the wave that doubles the primitive cell. A point with * is interpolated, which is least sure for the lowest branches, and can make a real mode imaginary. At ζ = 0 the longitudinal modes have their shift for that direction. Only the lowest and the highest modes are listed, and … stands for the rest.", "Wavevectors q are in the reciprocal axes of the conventional cell.", "The remaining notes are on the crystal's structure and ground state.", "The gap in r²SCAN is typically 20 to 30% too narrow, by our tests."], "values": {"has_imaginary_modes": false, "highest_frequency_cm-1": 1092, "optical_frequencies_at_gamma_cm-1": [65, 65, 74, 115, 126, 126, 164, 164, 165, 196, 205, 205, 229, 229, 254, 283, 283, 292, 292, 305, 316, 332, 347, 347, 356, 356, 369, 369, 374, 377, 377, 387, 391, 391, 408, 415, 426, 426, 433, 448, 448, 451, 466, 469, 469, 481, 481, 495, 498, 498, 525, 532, 532, 534, 549, 549, 570, 570, 572, 583, 584, 584, 591, 599, 599, 610, 616, 616, 620, 620, 637, 663, 666, 667, 667, 676, 676, 687, 694, 700, 700, 704, 704, 705, 705, 713, 719, 723, 723, 736, 741, 741, 741, 743, 747, 747, 749, 754, 754, 776, 776, 776, 783, 783, 787, 811, 811, 811, 815, 815, 847, 847, 847, 860, 860, 860, 874, 884, 884, 886, 893, 897, 897, 897, 908, 911, 911, 916, 916, 920, 922, 922, 979, 979, 982, 999, 999, 1013, 1013, 1016, 1044, 1089, 1089, 1092], "frequencies_at_zone_boundary_cm-1": {"q = (0, 1/2, 1)": [61, 88, 92, 111, 131, 141, 143, 158, 168, 173, 175, 179, 189, 207, 210, 223, 245, 259, 271, 275, 281, 287, 306, 308, 322, 324, 340, 342, 353, 363, 366, 370, 373, 381, 385, 391, 395, 401, 415, 418, 428, 432, 440, 448, 457, 460, 465, 466, 469, 472, 479, 488, 498, 502, 538, 540, 547, 559, 565, 568, 572, 575, 579, 583, 583, 588, 602, 606, 609, 610, 621, 627, 642, 646, 658, 660, 674, 679, 679, 690, 694, 695, 699, 700, 701, 704, 706, 706, 714, 715, 719, 719, 725, 730, 730, 735, 739, 745, 749, 753, 757, 765, 771, 774, 783, 784, 792, 795, 802, 809, 814, 817, 819, 843, 845, 857, 859, 859, 862, 876, 877, 883, 884, 886, 887, 898, 902, 903, 909, 910, 917, 919, 921, 923, 929, 979, 979, 981, 997, 999, 1009, 1014, 1014, 1048, 1089, 1089, 1091], "q = (1/2, 0, 1/2)": [68, 73, 82, 121, 139, 141, 143, 148, 151, 155, 164, 168, 172, 193, 228, 230, 235, 243, 255, 280, 290, 296, 301, 330, 335, 338, 348, 348, 351, 353, 354, 366, 374, 376, 383, 392, 394, 408, 414, 416, 435, 440, 444, 446, 455, 455, 468, 469, 472, 475, 480, 488, 489, 514, 546, 546, 550, 557, 561, 564, 568, 572, 578, 580, 585, 588, 599, 602, 605, 617, 617, 627, 637, 645, 654, 664, 670, 675, 678, 689, 692, 694, 698, 702, 705, 705, 707, 708, 710, 710, 719, 719, 724, 731, 737, 738, 742, 742, 749, 754, 758, 767, 770, 775, 779, 782, 785, 799, 802, 809, 815, 815, 818, 843, 845, 856, 857, 862, 862, 876, 878, 883, 885, 886, 890, 894, 903, 904, 907, 911, 919, 919, 922, 925, 927, 979, 979, 982, 998, 1000, 1011, 1012, 1015, 1046, 1089, 1089, 1091], "q = (0, 0, 3/2)": [69, 69, 113, 119, 121, 121, 136, 136, 172, 172, 175, 184, 186, 186, 197, 208, 208, 250, 250, 290, 301, 301, 307, 321, 328, 328, 346, 361, 362, 363, 363, 378, 378, 393, 393, 394, 395, 409, 409, 414, 414, 442, 443, 447, 447, 471, 471, 476, 478, 478, 479, 479, 501, 501, 529, 529, 540, 540, 551, 564, 572, 572, 583, 586, 586, 598, 605, 614, 614, 618, 618, 625, 625, 630, 655, 668, 668, 674, 674, 681, 691, 691, 693, 704, 707, 707, 709, 709, 719, 720, 720, 721, 733, 733, 736, 744, 747, 749, 751, 751, 752, 752, 771, 771, 778, 787, 794, 794, 797, 813, 813, 821, 821, 846, 846, 846, 860, 860, 866, 869, 881, 881, 886, 899, 899, 899, 904, 907, 907, 912, 913, 913, 920, 920, 926, 979, 979, 980, 998, 998, 1010, 1014, 1014, 1051, 1090, 1090, 1090]}, "dispersion_cm-1": {"(ζ, 0, 0)": {"ζ = 0": [0, 0, 0, 65, 70, 74, 115, 126, 147, 164, 165, 174, 196, 205, 205, 229, 239, 254, "…", 1013, 1016, 1044, 1089, 1089, 1092], "ζ = 3/4*": [66, 71, 104, 120, 124, 124, 142, 159, 161, 168, 173, 179, 183, 199, 216, "…", 1015, 1049, 1089, 1090, 1091], "ζ = 3/2": [61, 88, 92, 111, 131, 141, 143, 158, 168, 173, 175, 179, 189, 207, 210, "…", 1014, 1048, 1089, 1089, 1091]}, "(ζ, ζ, 0)": {"ζ = 0": [0, 0, 0, 65, 70, 74, 115, 126, 147, 164, 165, 174, 196, 205, 205, 229, 239, 254, "…", 1013, 1016, 1044, 1089, 1089, 1092], "ζ = 1/3*": [61, 81, 85, 121, 132, 138, 143, 157, 160, 169, 171, 180, 186, 210, 216, "…", 1015, 1047, 1089, 1089, 1091], "ζ = 1/2": [61, 88, 92, 111, 131, 141, 143, 158, 168, 173, 175, 179, 189, 207, 210, "…", 1014, 1048, 1089, 1089, 1091]}, "(0, 0, ζ)": {"ζ = 0": [0, 0, 0, 65, 65, 108, 115, 126, 126, 164, 164, 181, 202, 205, 205, 229, 229, 254, 283, 283, 292, 292, 305, 316, "…", 1013, 1013, 1016, 1046, 1089, 1089, 1092], "ζ = 3/4*": [66, 66, 89, 89, 110, 117, 130, 130, 167, 168, 168, 178, 200, 200, 207, 222, 225, 225, 265, 265, 308, 308, 312, "…", 1013, 1014, 1014, 1049, 1090, 1090, 1091], "ζ = 3/2": [69, 69, 113, 119, 121, 121, 136, 136, 172, 172, 175, 184, 186, 186, 197, 208, 208, 250, 250, 290, 301, 301, 307, "…", 1010, 1014, 1014, 1051, 1090, 1090, 1090]}}, "density_of_states": {"bin_width_cm-1": 100, "percent_of_modes": [2, 7, 5, 11, 11, 9, 12, 17, 12, 9, 5]}, "mean_frequency_cm-1": 608, "mean_frequency_by_element_cm-1": {"Mg": 132, "Si": 383, "B": 699, "C": 789}, "debye_temperature_of_the_mean_frequency_K": 1166, "widest_gap_cm-1": 50, "branch_groups": [{"branches": 113, "range_cm-1": [0, 821], "kinetic_energy_percent": {"B": 68, "Si": 23}}, {"branches": 22, "range_cm-1": [843, 929], "kinetic_energy_percent": {"B": 96}}, {"branches": 3, "range_cm-1": [979, 982], "kinetic_energy_percent": {"B": 99}}, {"branches": 2, "range_cm-1": [997, 1002], "kinetic_energy_percent": {"B": 66, "C": 34}}, {"branches": 3, "range_cm-1": [1009, 1016], "kinetic_energy_percent": {"B": 88}}, {"branches": 1, "range_cm-1": [1044, 1051], "kinetic_energy_percent": {"B": 54, "C": 38}}, {"branches": 3, "range_cm-1": [1089, 1092], "kinetic_energy_percent": {"B": 99}}], "zero_point_energy_meV_per_atom": 113.1, "vibrational_free_energy_meV_per_atom": {"50 K": 113, "100 K": 113, "200 K": 109, "298 K": 102, "600 K": 53, "1000 K": -61}, "vibrational_entropy_J_per_K_mol_atoms": {"50 K": 0.4, "100 K": 1.6, "200 K": 5.1, "298 K": 9.4, "600 K": 21.4, "1000 K": 32.6}, "isochoric_heat_capacity_J_per_K_mol_atoms": {"50 K": 0.9, "100 K": 2.9, "200 K": 8.2, "298 K": 13.1, "600 K": 20.5, "1000 K": 23.2}, "isochoric_specific_heat_at_298_K_J_per_g_K": 0.885, "mean_on_site_force_constant_N_per_m": {"Mg": 31, "Si": 284, "B": 339, "C": 483}, "rms_displacement_along_one_axis_at_298_K_Å": {"Mg": 0.165, "Si": 0.06, "B": 0.06, "C": 0.054}, "rms_displacement_along_one_axis_at_0_K_Å": {"Mg": 0.079, "Si": 0.043, "B": 0.051, "C": 0.046}, "rms_displacement_by_axis_at_298_K_Å": {"Mg": {"c": 0.204, "perpendicular to c": 0.141}, "Si": {"c": 0.06, "perpendicular to c": 0.06}, "B": {"c": 0.061, "perpendicular to c": 0.06}, "C": {"c": 0.052, "perpendicular to c": 0.056}}}, "structure": {"cell": {"a": 10.084, "c": 16.382}, "sites": [["Mg", "9b", 0.1653, 0.8347, 0], ["Si", "3a", 0, 0, 0.1011], ["Si", "3a", 0, 0, 0.2445], ["Si", "3a", 0, 0, 0.6257], ["Si", "9b", 0.132, 0.868, 0.2769], ["Si", "9b", 0.2027, 0.7973, 0.7303], ["B", "9b", 0.0969, 0.9031, 0.5676], ["B", "9b", 0.1482, 0.8518, 0.4004], ["B", "9b", 0.1901, 0.8099, 0.6062], ["B", "9b", 0.2474, 0.7526, 0.4404], ["B", "18c", 0.0034, 0.1765, 0.8694], ["B", "18c", 0.0084, 0.3035, 0.5539], ["B", "18c", 0.0438, 0.3714, 0.4519], ["B", "18c", 0.1557, 0.4876, 0.1384], ["C", "3a", 0, 0, 0.7371]], "relaxed_in": "r²SCAN", "starting_structure": "a calculated one from the Materials Project"}, "ground_state": {"method": "r²SCAN", "program": "dft", "energy_above_hull_meV_per_atom": 0, "magnetic_order": "none"}, "notes_on_the_results": {"notes": ["The optical frequencies at Γ are without the shift of the longitudinal modes, which takes none above the highest.", "The zone's boundary is listed only where a wave doubles the cell. The softest mode there has 99% of its kinetic energy on Mg. Mg moves furthest."]}, "run_times": {"this_property": ["r²SCAN single point, 250 runs: from 16 s (49 atoms, 4×4×4 k-mesh) to 1.9 min (98 atoms, 32 k-points) on 16 vCPUs, summing to 2.6 h.", "r²SCAN DFPT permittivity and Born charges with their ground state (49 atoms, 50 k-points, further k-points of its own for the field's response): 59 s on 16 vCPUs (Intel Xeon).", "phonopy, phonon spectrum and thermal properties from given force constants (49 atoms): 19 s on 4 vCPUs (Intel Xeon).", "phonopy, phonon density of states from given force constants (49 atoms): 3 s on 4 vCPUs (Intel Xeon).", "phonopy, phonon dispersion from given force constants (49 atoms): 3 s on 4 vCPUs (Intel Xeon).", "Together these used 42 vCPU-hours."]}}